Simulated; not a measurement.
{"formula": "Ba6NSe2I3", "space_group": "C2/m", "property": "Bader charges", "method": {"name": "r²SCAN+rVV10, with Bader's analysis of the density", "program": "our DFT code", "known_error": "In our tests on over 100 crystals, our DFT code's and VASP's mean charges of an element differed by 0.01 e in the median, and by about 0.3 e at most, in perchlorates, where our DFT code's match a calculation with all the electrons."}, "notes": ["A Bader charge is not an oxidation state: in a salt it's usually smaller, and in an alloy it also counts how the atoms share the space.", "Our own script averages the atoms' charges, and gives any maximum of the density on a bond between two like atoms of a non-metal or metalloid to those atoms.", "Electrons between the atoms, as in an electride, count as an atom's unless the density has a maximum there.", "The values leave out spin–orbit coupling."], "structure": {"cell": {"a": 7.907, "b": 13.632, "c": 8.479, "beta": 107.95}, "sites": [["Ba", "4i", 0.2305, 0, 0.7936], ["Ba", "8j", 0.2131, 0.1482, 0.196], ["N", "2a", 0, 0, 0], ["Se", "4g", 0, 0.335, 0], ["I", "2d", 0, 0.5, 0.5], ["I", "4h", 0, 0.1787, 0.5]], "relaxed_in": "r²SCAN+rVV10", "starting_structure": "a calculated one from the Alexandria database"}, "values": {"mean_charges_e": {"Ba": 1.27, "N": -1.93, "Se": -1.52, "I": -0.87}, "mean_basin_volumes_Å3": {"Ba": 29.7, "N": 23.6, "Se": 41.2, "I": 50.2}}, "ground_state": {"method": "r²SCAN+rVV10", "program": "our DFT code", "energy_above_hull_meV_per_atom": 26, "magnetic_order": "none"}, "run_times": {"this_property": ["Our DFT code, r²SCAN+rVV10 single point with Bader charges (12 atoms, 192 k-points): 59 s on 16 vCPUs (Intel Xeon)."]}}